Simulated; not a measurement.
{"formula": "Sr2NiSn3", "space_group": "Fmmm", "property": "electric field gradients and quadrupole couplings", "method": {"name": "r²SCAN", "program": "dft", "known_error": "In our tests on 74 crystals, 83 quadrupole couplings of various elements lay typically 10% from the measured ones, and within 25% four times in five, though small ones can be far off."}, "notes": ["Spin–orbit coupling is left out, which can move the gradients at and beside Sn. In our tests it moved some heavy elements' by next to nothing, and Bi's in Bi₂Se₃ by over half."], "caution": "Some of these results are doubtful; see the notes after them.", "values": {"sites": null}, "structure": {"cell": {"a": 9.17, "b": 9.612, "c": 15.942}, "sites": [["Sr", "8f", 0.25, 0.25, 0.25], ["Sr", "8h", 0, 0.2441, 0], ["Ni", "8i", 0, 0, 0.332], ["Sn", "8i", 0, 0, 0.1779], ["Sn", "16n", 0.2303, 0, 0.4108]], "relaxed_in": "r²SCAN", "starting_structure": "a calculated one from the Alexandria database"}, "ground_state": {"method": "r²SCAN", "program": "dft", "energy_above_hull_meV_per_atom": 70, "magnetic_order": "none"}, "notes_on_the_results": {"notes": ["The gradients are for atoms at rest. Vzz is the tensor's principal value of largest size, in 10²¹ V/m², and η its asymmetry. C_Q is the size of eQVzz/h, for ⁶¹Ni, which has spin 3/2 and Q = +162 mb (Stone, IAEA, INDC(NDS)-0833, 2021). A site's number counts its element's sites in the structure's order. None is given as a value, since a gradient at Ni didn't settle.", "The gradient at Ni didn't settle, since its Vzz of about +0.60 changes by 0.34 on a coarser mesh of k-points.", "Vzz at other sites: Sr1 +1.07, Sr2 +0.38, Sn1 +11.4, Sn2 +11.2.", "At another element's site that isn't called unsure, a coarser mesh of k-points may change the gradient by up to a quarter, or by 0.04 × 10²¹ V/m² where it is small."]}, "run_times": {"this_property": ["r²SCAN single point with electric field gradients, 2 runs (12 atoms): 21 s (256 k-points) and 33 s (576 k-points) on 16 vCPUs (Intel Xeon)."]}}